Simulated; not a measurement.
{"formula": "Rb3Sr2NpS6", "space_group": "C2/m", "property": "band gap", "method": {"name": "HSE06, without phonons or spin–orbit coupling", "program": "dft", "known_error": "We have no test on such magnets, and in our tests on four magnetic dioxides of actinides HSE06 missed the measured gap by 0.3 eV on average."}, "notes": ["Whether the gap is direct is judged in the zone of the magnetic cell, which is twice as large as the crystal's primitive cell and folds its bands.", "Spin–orbit coupling, which is left out, splits a partly filled f shell, and may change this gap markedly.", "The remaining notes are on the crystal's structure and ground state.", "A partly filled 5f shell has several states in r²SCAN, and a calculation can end in one that is up to 0.1 eV per atom above the lowest, with another gap and another ranking of the magnetic orders.", "The ground state's moments on neptunium are the spins alone, without the orbital moments that spin–orbit coupling brings. The real moments on neptunium, and their order, may be quite different, or they may vanish.", "r²SCAN puts the filled 5f levels of neptunium too high and the empty ones too low, so the real gap may be much wider than r²SCAN's.", "r²SCAN+rVV10 can choose the wrong magnetic order, or give one to a crystal that really has none."], "values": {"band_gap_eV": 1.98, "gap_type": "indirect", "least_direct_gap_eV": 2.02, "band_gap_with_spin_orbit_eV": null}, "structure": {"cell": {"a": 7.321, "b": 12.663, "c": 7.97, "beta": 107.83}, "sites": [["Rb", "2a", 0, 0, 0], ["Rb", "4g", 0, 0.3262, 0], ["Sr", "4h", 0, 0.1662, 0.5], ["Np", "2d", 0, 0.5, 0.5], ["S", "4i", 0.2704, 0, 0.7005], ["S", "8j", 0.2157, 0.3506, 0.6985]], "relaxed_in": "r²SCAN+rVV10", "starting_structure": "a calculated one from the Alexandria database"}, "ground_state": {"method": "r²SCAN+rVV10", "program": "dft", "energy_above_hull_meV_per_atom": 12, "band_gap_eV": 0.81, "band_gap_with_spin_orbit_eV": 0.81, "magnetic_order": "antiferromagnetic"}, "notes_on_the_results": {"notes": ["HSE06 with spin–orbit coupling isn't set up here for magnets. The change that the coupling makes in r²SCAN+rVV10 would leave a gap of 1.98 eV, but what it does to this partly filled shell there needn't hold in HSE06."]}, "run_times": {"this_property": ["HSE06 single point with band energies, 2 runs (24 atoms, 18 k-points, bands at 6 k-points, spin-polarised): 17 to 29 min each on 32 vCPUs.", "PBEsol+U single point, 2 runs (24 atoms, 4 k-points, spin-polarised): 15 to 39 s each on 4 vCPUs (AMD EPYC).", "PBEsol+U single point (24 atoms, 4 k-points, spin-polarised): 1.9 min on 16 vCPUs (AMD EPYC).", "PBEsol+U search for the lowest filling of the orbitals (24 atoms, 4 k-points, spin-polarised, light settings): 3.7 min on 4 vCPUs (AMD EPYC).", "HSE06 single point with band energies, with its SCF unconverged (24 atoms, 18 k-points, bands at 6 k-points, spin-polarised): 3.7 min on 32 vCPUs (AMD EPYC).", "Together these used 27 vCPU-hours."]}}